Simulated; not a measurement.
{"formula": "K3Ag3CdBr8", "space_group": "R-3m", "property": "effective masses", "method": {"name": "r²SCAN+rVV10 without spin–orbit coupling or phonons, as the bare bands' conductivity masses, averaged over each edge's carriers at 300 K", "program": "The DFT code and BoltzTraP2 26.3.1", "known_error": "In our tests against HSE06 with spin–orbit coupling, r²SCAN's mean masses were 8% off for the electrons of 12 semiconductors and 13% off for the holes of nine, which were mostly too light."}, "notes": ["A carrier's mass is the harmonic mean over directions.", "The distance to the next band is the least at one k-point, among the states within 0.1 eV of the edge.", "Spin–orbit coupling splits a degenerate valence top, and can make the holes' density-of-states mass lighter.", "Coordinates of k are in the reciprocal axes of the conventional cell.", "The remaining notes are on the crystal's structure and ground state.", "r²SCAN+rVV10 puts Cu's and Ag's filled d levels too high, so such a compound's gap is typically 1 to 2 eV too narrow, and can close."], "structure": {"cell": {"a": 8.391, "c": 22.052}, "sites": [["K", "9d", 0.5, 0, 0.5], ["Ag", "9e", 0.5, 0, 0], ["Cd", "3a", 0, 0, 0], ["Br", "6c", 0, 0, 0.2622], ["Br", "18h", 0.162, 0.838, 0.0695]], "relaxed_in": "r²SCAN+rVV10", "starting_structure": "a calculated one from the Alexandria database"}, "values": {"electron_mass_mₑ": 0.37, "electron_masses_by_direction_mₑ": {"in the ab plane": 0.36, "along c": 0.4}, "electron_density_of_states_mass_mₑ": 0.36, "effective_density_of_conduction_states_at_300_K_per_cm3": 5.5e+18, "conduction_bottom_at": "Γ", "distance_to_the_next_conduction_band_eV": 0.97, "hole_mass_mₑ": 2.4, "hole_masses_by_direction_mₑ": {"in the ab plane": 1.9, "along c": 5.8}, "hole_density_of_states_mass_mₑ": 5.1, "effective_density_of_valence_states_at_300_K_per_cm3": 2.9e+20, "valence_top_at": "zone-boundary point k = (0, 0, 1.5)", "distance_to_the_next_valence_band_eV": 0.0}, "ground_state": {"method": "r²SCAN+rVV10", "program": "dft", "energy_above_hull_meV_per_atom": 38, "magnetic_order": "none"}, "notes_on_the_results": {"notes": ["Two bands meet at the valence top, to within 5 meV.", "The remaining notes are on the crystal's structure and ground state.", "The crystal's relaxation began in space group C2/m with 15 atoms in the primitive cell, and ended within 0.03 Å of the higher symmetry of space group R-3m."]}, "run_times": {"this_property": ["r²SCAN+rVV10 single point with band energies, 6 runs (15 atoms, 3×3×3 k-mesh): from 12 s (bands at 39 k-points) to 60 s (bands at 320 k-points) on 16 vCPUs (Intel Xeon), summing to 3.0 min.", "BoltzTraP2, band interpolation and Boltzmann transport (15 atoms, 7 bands, 607 irreducible k-points): 21 s on 4 vCPUs (AMD EPYC).", "Together these used 49 vCPU-minutes."]}}